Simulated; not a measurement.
{"formula": "Zr2CoCu", "space_group": "Fm-3m", "property": "orbital make-up of the electronic states", "method": {"name": "r²SCAN, with Löwdin's projections of the states", "program": "our DFT code", "known_error": "In our tests on 61 crystals, our DFT code and VASP agreed within 0.05 eV on a centre and 1 point on a share nine times in ten, but another choice of orbitals often changes a share by 10 to 60% of itself, and typically moves a centre by 0.1 eV, or by 0.3 for an early metal's d and 0.7 for a metal's p."}, "notes": ["Our DFT code projects the states on free atoms' orbitals, made orthogonal by Löwdin's method, and our own script averages over energy, so counts and shares are approximate.", "A shell's centre is the mean energy of the middle 80% of its filled states, over all its element's atoms, and its marks are the means around their 10% and 90% points. Its count includes its share of the bonds, so a formally empty shell has one too.", "Energies are from the Fermi level, and states are counted down to −12 eV, or −17 for Zr 4d. A shell may have gaps between its marks, so its centre is a mean and needn't be a level. Weight in a distant band can pull a mark far out, and the centre too.", "Densities of states are of both spins, and are converged to about 5%, except beside narrow peaks and in dips. Those at the Fermi level are averaged over about 0.1 eV, so beside a steep edge they take in its tail.", "The rest of the states lies in shells that aren't named, such as most elements' outer s, or in no orbital, as between the atoms. Most metals' empty p shells aren't projected on, so their neighbours' counts and shares take in part of that weight.", "The remaining notes are on the crystal's structure and ground state.", "r²SCAN puts the magnetic metals Cr, Fe and Co too low in energy beside many of their compounds, so one that has been made can seem unstable, most of all where that element is among its competing phases.", "r²SCAN can give a metal moments that are too large, or that the real one lacks, and can choose the wrong order."], "values": {"filled_shells": {"Zr 4d": {"electrons_per_atom": 3.2, "centre_eV": -2.21, "lower_mark_eV": -4.3, "upper_mark_eV": -0.4}, "Co 3d": {"electrons_per_atom": 7.7, "centre_eV": -2.48, "lower_mark_eV": -3.8, "upper_mark_eV": -1.4}, "Cu 3d": {"electrons_per_atom": 9.6, "centre_eV": -3.49, "lower_mark_eV": -4.0, "upper_mark_eV": -2.4}}, "states_at_the_fermi_level_per_eV_per_atom": 0.64, "mean_states_per_eV_per_atom_in_ranges_from_the_fermi_level": {"−1.5 to 0 eV": 0.72, "−0.3 to 0 eV": 0.68, "0 to 0.3 eV": 0.68, "0 to 1.5 eV": 0.9}, "shares_at_the_fermi_level_percent": {"Zr 4d": 70, "Co 3d": 9, "Cu 3d": 5, "the rest": 16}, "states_at_the_fermi_level_per_eV_per_atom_of_its_element": {"Zr 4d": 0.89, "Co 3d": 0.23, "Cu 3d": 0.13}}, "structure": {"cell": {"a": 6.476}, "sites": [["Zr", "8c", 0.25, 0.25, 0.25], ["Co", "4a", 0, 0, 0], ["Cu", "4b", 0.5, 0.5, 0.5]], "relaxed_in": "r²SCAN", "starting_structure": "a calculated one from the Alexandria database"}, "ground_state": {"method": "r²SCAN", "program": "our DFT code", "energy_above_hull_meV_per_atom": 43, "magnetic_order": "ferrimagnetic"}, "notes_on_the_results": {"notes": ["Within 1.5 eV of the Fermi level the density of states, per eV and atom and averaged over about 0.1 eV, is highest (1.38) at +1.25 eV. Within 1.5 eV of the Fermi level it is lowest (0.61) at −0.35 eV."]}, "run_times": {"this_property": ["Our DFT code, r²SCAN single point with density of states (4 atoms, 10×10×10 k-mesh, 18×18×18 k-mesh for the density of states, spin-polarised): 52 s on 4 vCPUs (Intel Xeon)."]}}